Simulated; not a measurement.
{"formula": "Hf2SeS3", "space_group": "P-3m1", "property": "lattice thermal conductivity", "of": {"temperature_K": 600}, "method": {"name": "the phonons' Boltzmann equation with three-phonon, four-phonon and isotope scattering, and wave-like tunnelling between branches, on forces from r²SCAN+rVV10", "program": "The DFT code, phono3py 4.13 and FourPhonon 1.3, with our own scripts for the force constants", "known_error": "In our test of r²SCAN+rVV10 near 300 K on 14 crystals of layers or chains, and none of molecules, it was typically a factor of 1.4 from the measured value, and mostly too high."}, "notes": ["Se and S are ordered here on sites with like surroundings, over which a real sample may mix them at random. The conductivity is the ordered model's. Scattering by disorder is left out, so the disordered alloy's may be several times lower, above all where it mixes unlike masses.", "The conductivity is a mean over directions, for the perfect lattice as it is at 0 K, whether or not that survives to this temperature.", "The force constants were fitted to the forces in 90 randomly displaced supercells, with Born charges found by perturbation theory with r²SCAN.", "Across weak bonds the value is the least sure: in three layered crystals, other random supercells moved it by 11 to 24%, and the ratio of the best direction to the worst by up to 37%.", "The strongest bonds set the cubic forces' share, which says little of a loosely held atom.", "The carriers' medians are weighted by the heat that each mode carries, and that of the free path needn't be the product of the other two. These medians follow whichever modes still carry the heat, so more scattering can raise them.", "The carriers' speed along a direction is only its part that way, and the figures that name no direction are of the mean.", "Branches are counted from the lowest at each wavevector.", "The phonons' mesh has 729 wavevectors, and a listed mode's share of the heat is that of all its equivalent wavevectors together. The modes nearest Γ also stand for the longer waves that the mesh misses, so their shares, and those of the lowest frequencies, depend on the mesh.", "Tunnelling between branches is in the conductivity, and is left out of the shares of the heat and of the medians.", "An element's sites are numbered in the order in which the structure lists them.", "Wavevectors q are in the reciprocal axes of the conventional cell.", "The values leave out spin–orbit coupling."], "caution": "Some of these results are doubtful; see the notes after them.", "values": {"conductivity_W_per_m_K": 4.2, "conductivity_by_axis_W_per_m_K": {"a": 5.6, "b": 5.6, "c": 1.3}, "isotopically_pure_conductivity_W_per_m_K": 4.2, "conductivity_in_100_nm_grains_W_per_m_K": 2.7, "conductivity_by_axis_within_one_100_nm_grain_W_per_m_K": {"a": 3.7, "b": 3.7, "c": 0.77}, "frequency_below_which_heat_is_carried_in_100_nm_grains_cm-1": {"50%": 49, "90%": 115}, "percent_of_heat_by_the_lowest_three_branches_in_100_nm_grains": 56, "lattice_thermal_diffusivity_mm2_per_s": 2.4, "isochoric_heat_capacity_MJ_per_m3_K": 1.75, "heat_carriers": {"median_free_path_nm": 42, "median_speed_km_per_s": 2.6, "median_lifetime_ps": 19, "percent_of_heat_capacity_that_carries_half_the_heat": 1.1}, "heat_carriers_along_the_best_direction": {"median_speed_km_per_s": 2.4, "median_lifetime_ps": 14, "percent_of_heat_capacity_that_carries_half_the_heat": 0.65}, "heat_carriers_along_the_worst_direction": {"median_speed_km_per_s": 1.4, "median_lifetime_ps": 40, "percent_of_heat_capacity_that_carries_half_the_heat": 0.19}, "frequency_below_which_heat_is_carried_cm-1": {"50%": 33, "90%": 102}, "percent_of_heat_by_frequency_cm-1": {"0 to 20": 16, "20 to 40": 42, "40 to 60": 12, "60 to 80": 9, "80 to 100": 9, "100 to 120": 7, "120 to 140": 3, "over 140": 2}, "percent_of_heat_by_branch": {"1": 22, "2": 20, "3": 28, "4": 0, "5": 1, "6": 6, "7 to 36": 24}, "modes_that_carry_the_most_heat": [{"branch": 3, "at": "q = (1/9, 0, 0)", "equivalent_wavevectors": 6, "frequency_cm-1": 28, "speed_km_per_s": 4.7, "lifetime_ps": 54, "percent_of_heat": 6.2}, {"branch": 3, "at": "q = (0, 1/9, 1/9)", "equivalent_wavevectors": 6, "frequency_cm-1": 28, "speed_km_per_s": 4.4, "lifetime_ps": 60, "percent_of_heat": 5.9}, {"branch": 3, "at": "q = (1/9, 0, 1/9)", "equivalent_wavevectors": 6, "frequency_cm-1": 30, "speed_km_per_s": 4.4, "lifetime_ps": 38, "percent_of_heat": 3.8}, {"branch": 2, "at": "q = (1/9, 0, 0)", "equivalent_wavevectors": 6, "frequency_cm-1": 18, "speed_km_per_s": 2.9, "lifetime_ps": 80, "percent_of_heat": 3.5}, {"branch": 2, "at": "q = (1/9, 0, 1/9)", "equivalent_wavevectors": 6, "frequency_cm-1": 18, "speed_km_per_s": 2.6, "lifetime_ps": 83, "percent_of_heat": 2.9}, {"branch": 3, "at": "q = (0, 1/9, 2/9)", "equivalent_wavevectors": 6, "frequency_cm-1": 32, "speed_km_per_s": 3.1, "lifetime_ps": 39, "percent_of_heat": 1.6}, {"branch": 2, "at": "q = (0, 1/9, 1/9)", "equivalent_wavevectors": 6, "frequency_cm-1": 20, "speed_km_per_s": 2.6, "lifetime_ps": 42, "percent_of_heat": 1.5}, {"branch": 3, "at": "q = (1/9, 1/9, 1/9)", "equivalent_wavevectors": 12, "frequency_cm-1": 48, "speed_km_per_s": 4.2, "lifetime_ps": 10, "percent_of_heat": 1.5}], "heat_capacity_weighted_anharmonic_linewidth_percent_of_frequency": 6.2, "cubic_forces_at_classical_thermal_displacements_percent_of_harmonic": 23, "four_phonon_percent_of_heat_carrying_phonons_scattering": 14, "tunnelling_percent_of_conductivity": 7}, "structure": {"cell": {"a": 7.316, "c": 5.995}, "sites": [["Hf", "1a", 0, 0, 0], ["Hf", "3e", 0.5, 0, 0], ["Se", "2d", "1/3", "2/3", 0.2693], ["S", "6i", 0.1669, 0.8331, 0.7631]], "relaxed_in": "r²SCAN+rVV10", "starting_structure": "a calculated one from the Alexandria database"}, "ground_state": {"method": "r²SCAN+rVV10", "program": "dft", "energy_above_hull_meV_per_atom": 3, "magnetic_order": "none"}, "notes_on_the_results": {"notes": ["The conductivity would be 17% higher without four-phonon scattering, and 4% lower in the relaxation-time approximation.", "Our own correction for the longest sound waves, which phono3py's mesh samples poorly, gives 11% of the conductivity.", "The grains' walls are taken to scatter every phonon. The conductivity in grains includes 0.28 W/(m K) of tunnelling, which was calculated again with the walls' scattering added to the modes' widths. The values by axis within one grain include tunnelling.", "Tunnelling isn't calculated again for the mean values without four-phonon scattering and with one isotope of each element, but is held at 0.28 W/(m K).", "By the fitted force constants, the lowest optical mode at Γ is 60 cm⁻¹, moving the atoms mostly along c, with 91% of its kinetic energy on Hf (70% on Hf1 and 21% on Hf2); and the lowest mode of the waves that double the cell, at A, is 21 cm⁻¹, moving the atoms mostly perpendicular to c, with 70% of its kinetic energy on Hf (53% on Hf2 and 17% on Hf1), 16% on S and 14% on Se. Under 40 cm⁻¹ the fit can be off by tens of cm⁻¹, and can hide a weak instability. A mode can be low because its atoms are heavy, so these shares needn't show which atom is held most loosely.", "At 600 K its phonons are strongly damped. Heat then also shifts their frequencies, which is left out, and can change the value by a third or more.", "A separate calculation of its harmonic spectrum, by frozen waves, found no imaginary mode at its own wavevectors.", "The remaining notes are on the crystal's structure and ground state.", "At its size, the gap in r²SCAN+rVV10 is typically 20 to 40% too narrow, by our tests, and can be under half the real one."]}, "run_times": {"this_property": ["Drawing of randomly displaced supercells: 1 s on 4 vCPUs (Intel Xeon).", "r²SCAN+rVV10 single point, 94 runs: from 12 s (48 atoms, 6 k-points) to 39 s (60 atoms, 9 k-points) on 16 vCPUs (AMD EPYC), summing to 31 min.", "r²SCAN DFPT permittivity and Born charges with their ground state (12 atoms, 150 k-points, 576-point k-mesh for the density and further k-points of its own for the field's response): 1.8 min on 16 vCPUs (AMD EPYC).", "phono3py and FourPhonon, phonon Boltzmann transport with three-phonon scattering and randomly sampled four-phonon processes, after a fit of force constants to given forces (12 atoms, 729 three-phonon q-points): 3.2 min on 16 vCPUs (AMD EPYC).", "Together these used 9.6 vCPU-hours."]}}